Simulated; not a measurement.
{"formula": "Rb3Ta2AsS11", "space_group": "Cc", "property": "the gap and the moments in HISS, a hybrid with two range separations", "method": {"name": "a middle-range hybrid, starting from the crystal as relaxed in r²SCAN+rVV10", "program": "dft", "run_in": "HISS", "in_general": "HISS has exact exchange only at middle range (Lucero et al., 2012). Spin–orbit coupling and zero-point motion are left out. Allowing for those, in our tests it usually beat HSE06 in main-group semiconductors above 1.5 eV (tetrahedral ones mostly within 0.3), copper and silver halides, and wide-gap ionic crystals, though there it stays too narrow. Narrower gaps were too wide, and transition-metal oxides' by up to 3 eV. The DFT code gives the levels and the moments, and our own scripts find the band edges among them.", "caveats": ["The authors of HISS fitted its three parameters partly to the band gaps of a small set of solids, and this crystal may have been among them."]}, "notes": ["The DFT code calculated the crystal as relaxed in r²SCAN+rVV10, with no atom moved, in HISS, which has exact exchange only at middle range, on PBE: at most 36%, where two electrons are 0.8 Å apart, and none where they meet or are far apart."], "structure": {"cell": {"a": 14.492, "b": 12.793, "c": 9.602, "beta": 99.45}, "sites": [["Rb", "4a", 0, 0.0655, 0], ["Rb", "4a", 0.1175, 0.4188, 0.7573], ["Rb", "4a", 0.2478, 0.0782, 0.6701], ["Ta", "4a", 0.1998, 0.2303, 0.2773], ["Ta", "4a", 0.3851, 0.2928, 0.091], ["As", "4a", 0.4656, 0.1568, 0.8296], ["S", "4a", 0.0317, 0.1672, 0.681], ["S", "4a", 0.0959, 0.3047, 0.074], ["S", "4a", 0.1177, 0.3424, 0.4293], ["S", "4a", 0.1328, 0.0826, 0.3308], ["S", "4a", 0.202, 0.2085, 0.0217], ["S", "4a", 0.2986, 0.4566, 0.0359], ["S", "4a", 0.3052, 0.4057, 0.2415], ["S", "4a", 0.332, 0.2509, 0.473], ["S", "4a", 0.3658, 0.1673, 0.3024], ["S", "4a", 0.3997, 0.3151, 0.8379], ["S", "4a", 0.4012, 0.1032, 0.0196]], "relaxed_in": "r²SCAN+rVV10", "starting_structure": "a measured one from the Crystallography Open Database"}, "values": {"band_gap_by_HISS_in_eV": 3.19, "excess_of_the_least_direct_gap_over_the_band_gap_by_HISS_in_eV": 0.08}, "notes_on_the_results": {"notes": ["Band gap (HISS): 3.19 eV, indirect, from Γ to a point near k = (0.85, 0, −0.58). The least direct gap is 3.27 eV, at a point near k = (0.71, 0.02, 0.39). r²SCAN+rVV10's own gap is 2.10 eV, and its least direct gap is 2.18 eV. Here k is in the reciprocal axes of the conventional cell."]}, "run_times": {"this_calculation": ["HISS single point with band energies (34 atoms, 12 k-points, bands at 5 k-points): 6.2 min on 32 vCPUs (Intel Xeon)."]}}